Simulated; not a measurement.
{"property": "capture of carriers at a defect's level", "host": "monoclinic HfO₂", "formula": "HfO2", "space_group": "P2_1/c", "defect": "Pd on a site of Hf", "symbol": "Pd_Hf", "level": "(+1/0)", "series": ["Capture at the levels of Pd_Hf in monoclinic HfO₂", "Capture at the (+1/0) level of Pd_Hf in monoclinic HfO₂, alone and with a neighbouring defect", "Capture at the (+1/0) level of defects on a site of Hf in monoclinic HfO₂", "Capture at the (+1/0) level of Pd on a cation's site, in several hosts"], "method": "Every value is calculated by DFT, and not measured, in our plane-wave PAW DFT code. Each is under its method's name: the screened hybrid HSE06; DD-r²SCAN, which is r²SCAN with a share of 1/ε∞ = 0.22 of unscreened exact exchange; the middle-range hybrid HISS; or plain r²SCAN, whose gap is too narrow. The cell has 144 sites, on r²SCAN's lattice, with one mean-value k-point and smooth cutoffs centred on 510 eV (HSE06 and HISS) and 540 eV (DD-r²SCAN and r²SCAN). Each charge's start came from a search of many sites, shapes and spins in r²SCAN and HSE06. HSE06 relaxed those starts. To find two states that a downhill path joins, one charge's structure is then given the other charge and relaxed. Each method relaxed both states at those spins, and followed each along the line through the minima, with closed shells kept unpolarised. Lower electronic states were searched for at both minima's structures, and not at the other points. The points take a looser SCF tolerance than the default, which moved a test's energy by under 0.2 meV. Where the carrier leaves its orbital on the defect, the difference of the two curves is extended as a straight line. Levels have Kumagai and Oba's correction (Phys. Rev. B 89, 195205), and count from that method's own band edges. The ions beyond the cell are added, as a second vibration that a point charge displaces, to the relaxation energies, Huang–Rhys factors, light, barriers and cross-sections. Cross-sections follow Alkauskas, Yan and Van de Walle (Phys. Rev. B 90, 075202), on each method's anharmonic curves. All take HSE06's electron–phonon coupling with the bands within 26 meV of the edge, uncorrected for the cell's charge, and a point charge's Sommerfeld factor at HSE06's harmonic mean mass. That analysis is by our own code. There is no spin–orbit coupling, dispersion term, vibrational entropy or narrowing of the gap by vibrations.", "lab_check": {"result": "This kind missed most of the marks that were set before it was compared with measurements. Only its levels passed. The figures are HSE06's, mostly for Si, Ge and GaN, and no gate oxide or silicon nitride was checked.", "levels": "Passed in HSE06 and DD-r²SCAN, and missed in the other two. 55 of 57 were found, and missed by 0.13 eV on average (10% of the gap), and by up to 0.67. DD-r²SCAN's missed by 0.13, HISS's by 0.18 and r²SCAN's by 0.28. Differences within a host missed by 0.14 eV, which is 90% of their mean size, though those over 0.2 eV had the right sign in 93% of pairs. The only three in oxides (Ga₂O₃ and ZnO) were all about 0.4 eV too shallow (34 to 71% of their depth). HSE06's gaps of GaN and AlN are 8% too narrow, and the other hybrids' 5 to 16% too wide. Oxides' gaps may be further off.", "relaxation_energies": "Missed. 20 were too large by 0.17 eV on average (53% of the measured mean), as an offset and not a factor, and the other hybrids' were larger still. In GaN about 0.07 eV of that comes from how the measured ones are defined. Changes within a host were good to 28%, and those over 0.1 eV had the right sign in 96% of pairs. Ten phonon energies were 37% too low, largely as they leave out the ions beyond the cell.", "light": "Missed. All 16 energies were too low, by 0.45 eV on average (17%; DD-r²SCAN's missed by 12% and HISS's by 11%) and by up to 1.3 in ZnO, though changes over 0.2 eV within a host all had the right sign. Ten widths in GaN were within 11% on average, but their order was unreliable.", "cross_sections": "Missed badly. 30 of 44 got a value. The 16 that release under three times their relaxation energy were off by a median factor of 10, and by up to 10⁵. The other 14 were off by a median factor of about 6,000, and by up to 10¹⁰ or more, nearly all too low, as were all 7 at attractive centres.", "barriers": "Missed. The cross-sections' own had a value for only 11, which missed by 0.02 eV on average, or as much as their size. Of the 16 classical barriers on the curves, 8 were under 0.1 eV, and the rest were 0.12 to 2.3 eV. So a high barrier or a small cross-section here doesn't show that the real capture is slow."}, "known_error": "A random sample, of 69 levels of 25 defects, was repeated in HSE06 in a cell about twice as large, at one k-point. In gaps over 2 eV the levels moved by 0.3% of the gap on average, the relaxation energies by 1.5% of their mean and the barriers by 5% of theirs. In narrower gaps those were 1.3%, 7% and 27%, the last mostly in a few cases. Cross-sections typically moved under twofold, but at worst by over 10⁵ (in Ge). By the later, fuller set of those repeats, about one in nine distances between the minima, and one in seven Huang–Rhys factors, moved by 10% or more. Searching 26 crossings in all coordinates changed their barriers by about 20% of their mean, and lowered 5 by over 0.1 eV. In a small cell, VASP's HSE06 repeated 172 sums of the two relaxation energies to 0.3% of their mean in the wider gaps, and to 0.5% in the narrower. In one more it ended in another electronic state, and was 55% higher. A barrier that rests on an extended curve is rough. Searching 47 defects again, with three times the random moves, found a state that was over 0.1 eV lower at 5 of their 154 stable charges (3%), all in oxides.", "definitions": "Q is the mass-weighted distance along the straight line from the higher charge's minimum (x = 0) to the lower's (x = 1). A charge's relaxation energy is its energy at the other's structure above its own minimum. Its phonon energy is from the cell's curvature along Q about that minimum, and its Huang–Rhys factor counts the phonons in its relaxation. A barrier on the curves is the least classical energy at which the two states meet, with the carrier at its band's edge. Tunnelling or a crossing off the line can make a real activation energy far lower, and a repulsive centre's field adds to it. Marcus's is (released − λ)²/4λ, for the mean relaxation energy λ, where the two are within twofold. A capture is inverted if it releases more than the final charge's relaxation energy. Light's energies are vertical ones, between the level and that band's edge. They're given where they lie in the gap and both charges keep the carrier on the defect, and don't show that it glows. A width is at half height, for a Gaussian. It takes one vibration along the line for all those in the cell, and so is narrower than they would give wherever soft and stiff ones both take part. A cross-section is for direct capture by many phonons alone, into one final structure, and is the coefficient over √(3kT/m), with the density-of-states mass. It leaves out capture through excited or hydrogen-like states, other vibrations, Auger capture and light, so a real one can be far larger. The carrier is taken to be in its band, though many oxides trap holes by themselves. A host's atom between the sites, with an empty site beside it, has sometimes just swung aside by about 1 Å, with its bonds whole. A small v is a vacancy.", "notes_with_values_in_HSE06_unless_they_name_another_method": ["In this host HSE06 traps a hole with no defect, about 0.11 eV from its band's edge. So a defect binds one only by as much as its level is deeper than that.", "Some of these results are doubtful; see the notes after them."], "band_gap_eV": {"HSE06": 5.72, "DD-r²SCAN": 6.58, "HISS": 6.58, "r²SCAN": 4.59}, "level_above_valence_band_eV": {"HSE06": 0.51, "DD-r²SCAN": 1.0, "HISS": 1.03, "r²SCAN": -0.08}, "distance_between_the_minima_u½Å": {"HSE06": 3.12, "DD-r²SCAN": 3.23, "HISS": 3.37, "r²SCAN": 2.25}, "longest_move_of_an_atom_Å": {"HSE06": 0.16, "DD-r²SCAN": 0.17, "HISS": 0.17, "r²SCAN": 0.11}, "part_of_each_relaxation_energy_from_ions_beyond_the_cell_eV": 0.28, "states": [{"charge": 1, "net_spin_μB": 1, "structure_in_HSE06": "One Pd lies 0.32 Å from a 7-fold site of Hf, with 6 O at 1.94 to 2.11 Å.", "relaxation_is_a_rough_one_from_an_extended_curve_in": "HSE06 and r²SCAN", "relaxation_energy_eV": {"HSE06": 0.95, "DD-r²SCAN": 1.05, "HISS": 1.17, "r²SCAN": 0.58}, "phonon_energy_meV": {"HSE06": 24, "DD-r²SCAN": 25, "HISS": 25, "r²SCAN": 19}, "Huang_Rhys_factor": {"HSE06": 31.0, "DD-r²SCAN": 34.0, "HISS": 39.0, "r²SCAN": 19.0}}, {"charge": 0, "net_spin_μB": 0, "structure_in_HSE06": "One Pd lies on a 7-fold site of Hf, with 6 O at 1.93 to 2.15 Å.", "relaxation_energy_eV": {"HSE06": 1.03, "DD-r²SCAN": 1.08, "HISS": 1.15, "r²SCAN": 0.73}, "phonon_energy_meV": {"HSE06": 27, "DD-r²SCAN": 27, "HISS": 27, "r²SCAN": 28}, "Huang_Rhys_factor": {"HSE06": 31.0, "DD-r²SCAN": 33.0, "HISS": 36.0, "r²SCAN": 19.0}}], "electron_capture": {"reaction": "Pd_Hf(+1) + e⁻ → Pd_Hf(0)", "centre": "attractive", "energy_released_eV": {"HSE06": 5.21, "DD-r²SCAN": 5.58, "HISS": 5.54, "r²SCAN": 4.67}, "barrier_on_the_curves_eV": {"HSE06": "over 2.5", "DD-r²SCAN": "over 2.5", "HISS": "over 2.5", "r²SCAN": "over 2.5"}, "Marcus's_barrier_eV": {"HSE06": "over 2.5", "DD-r²SCAN": "over 2.5", "HISS": "over 2.5", "r²SCAN": "over 2.5"}, "emitted_light_eV": {"HSE06": 4.18, "DD-r²SCAN": 4.49, "HISS": 4.39, "r²SCAN": 3.94}, "its_width_at_0_K_eV": {"HSE06": 0.48, "DD-r²SCAN": 0.48, "HISS": 0.49, "r²SCAN": 0.47}, "doubts_on_the_cross_section": "In HSE06 the capture releases over three times its relaxation energy, where one vibration gives far too little, and other routes usually take over. An attractive centre often captures much faster through its hydrogen-like states.", "direct_multiphonon_cross_section_at_300_K_cm²": {"HSE06": "under 1e-24", "DD-r²SCAN": "under 1e-24", "HISS": "under 1e-24", "r²SCAN": "under 1e-24"}, "in_HSE06": {"coupling_eV_per_u½Å": 0.01, "coupling_taken_at": "Pd_Hf(+1)", "Sommerfeld_factor_at_300_K": 10.0}}, "hole_capture": {"reaction": "Pd_Hf(0) + h⁺ → Pd_Hf(+1)", "centre": "neutral", "energy_released_eV": {"HSE06": 0.51, "DD-r²SCAN": 1.0, "HISS": 1.03, "r²SCAN": -0.08}, "barrier_rests_on_an_extended_curve_in": "HSE06 and r²SCAN", "barrier_on_the_curves_eV": {"HSE06": 0.06, "DD-r²SCAN": 0.0, "HISS": 0.0}, "Marcus's_barrier_eV": {"HSE06": 0.06, "DD-r²SCAN": 0.0, "HISS": 0.0, "r²SCAN": 0.21}, "absorbed_light_that_frees_the_carrier_eV": {"HSE06": 1.54, "DD-r²SCAN": 2.09, "HISS": 2.19, "r²SCAN": 0.65}, "direct_multiphonon_cross_section_at_300_K_cm²": {"HSE06": 1.3e-15, "DD-r²SCAN": 1.1e-14, "HISS": 8.8e-15, "r²SCAN": 2.2e-18}, "its_range_among_the_hybrids_in_decades": 0.9, "in_HSE06": {"coupling_eV_per_u½Å": 0.016, "coupling_taken_at": "Pd_Hf(+1)", "Sommerfeld_factor_at_300_K": 1.0, "coefficient_at_300_K_cm³_per_s": 8.3e-09, "cross_section_cm²": {"150 K": 1.1e-15, "450 K": 1.4e-15}, "its_activation_energy_near_300_K_eV": 0.01}}, "agreement_between_methods": {"the_level_lies": {"in the gap's lower half": "HSE06, DD-r²SCAN and HISS", "outside the gap": "r²SCAN"}, "the_lower_barrier_on_the_curves_is": {"the hole's": "HSE06, DD-r²SCAN, HISS and r²SCAN"}, "the_electron's_capture_is": {"inverted": "HSE06, DD-r²SCAN, HISS and r²SCAN"}, "the_hole's_capture_is": {"not inverted": "HSE06, DD-r²SCAN, HISS and r²SCAN"}, "range_of_λ_among_the_hybrids_as_percent_of_its_mean": 16}, "atoms_in_HSE06": {"orbital_that_takes_the_carrier": "By Löwdin's projections at x = 0.5 and one k-point, which can make like atoms differ, it has 71% on O4 (mostly p), 6% on Pd1 (mostly d) and 6% on O7 (mostly p), and 3% on the half of the atoms that is furthest from the defect.", "bonds_and_near_distances_that_change_most_Å_from_+1_to_0": ["O4–Hf2 2.332 → 2.109", "Hf1–O4 2.325 → 2.168", "O11–Hf2 2.086 → 2.195", "O9–Hf2 2.175 → 2.272", "Hf1–O10 2.078 → 2.160", "O3–Pd1 1.964 → 2.024"], "columns": "atom | place at x = 0, in Å from the defect's middle | move to x = 1, in Å | moments at x = 0 and 1, in μB | Bader charges likewise", "nearest_atoms": ["Pd1 | 0.00 0.00 0.00 | -0.03 0.05 0.02 | 0.06 0.00 | 1.60 1.58", "O1 | -1.69 -0.95 -0.05 | -0.02 0.03 0.02 | 0.01 0.00 | -1.14 -1.15", "O2 | -0.71 0.83 -1.61 | -0.01 0.01 -0.01 | 0.01 0.00 | -1.12 -1.12", "O3 | 1.05 -1.36 -0.94 | 0.00 0.00 0.01 | -0.01 0.00 | -1.20 -1.24", "O4 | -1.02 1.43 0.94 | 0.00 0.12 0.00 | 0.81 0.00 | -0.70 -1.18", "O5 | 1.58 1.20 -0.63 | -0.01 0.02 -0.01 | 0.00 0.00 | -1.25 -1.27", "O6 | 0.72 -1.16 1.60 | -0.01 0.00 0.03 | 0.00 0.00 | -1.26 -1.28", "Hf1 | -0.29 2.34 2.96 | -0.03 -0.07 -0.09 | 0.00 0.00 | 2.76 2.77", "O7 | -1.53 0.83 3.55 | -0.02 -0.01 0.07 | 0.05 0.00 | -1.34 -1.36", "Hf2 | -2.91 2.78 0.68 | 0.14 -0.07 0.00 | 0.01 0.00 | 2.76 2.77", "O8 | -1.61 4.14 -0.05 | -0.03 0.09 0.02 | 0.03 0.00 | -1.35 -1.36", "O9 | -3.97 3.80 -0.92 | 0.02 -0.02 -0.01 | 0.00 0.00 | -1.40 -1.41", "O10 | 0.30 3.79 4.32 | -0.01 -0.02 -0.02 | 0.00 0.00 | -1.40 -1.41", "O11 | -4.40 3.87 1.67 | 0.03 -0.02 0.00 | 0.00 0.00 | -1.40 -1.41"]}, "curves_in_HSE06": {"columns": "x | Q in u½Å | the cell's energy in eV above its own minimum, of Pd_Hf(+1) | of Pd_Hf(0). Brackets mark a point that the curve leaves out, as one charge's electrons are changing their state there or before it, and a dash one that wasn't obtained.", "points": ["-1.92 | -6.01 | 2.607 | 5.751", "-1.42 | -4.43 | 1.403 | 3.985", "-0.93 | -2.90 | 0.601 | 2.595", "-0.45 | -1.41 | 0.141 | 1.513", "0.00 | 0.00 | 0.000 | 0.748", "0.25 | 0.78 | 0.043 | 0.431", "0.50 | 1.56 | 0.171 | 0.197", "0.75 | 2.34 | 0.376 | 0.051", "1.00 | 3.12 | (0.549) | 0.000", "1.42 | 4.43 | (0.694) | 0.157", "1.81 | 5.65 | (1.140) | 0.625", "2.18 | 6.82 | (1.918) | 1.429", "2.55 | 7.97 | (3.097) | 2.635"]}, "host_crystal": {"primitive_cell_Å": ["5.1136 0.0000 -0.0068", "0.0000 5.1816 0.0000", "-0.8647 0.0000 5.2237"], "supercell_matrix": [[-1, 2, -1], [1, 2, 1], [2, -1, -1]], "nearest_image_Å": 12.4, "means_over_directions_in_r²SCAN": {"optical_permittivity": 4.55, "static_permittivity": 17.6, "mean_longitudinal_optical_phonon_meV": 83}, "masses_of_one_band_and_valley_in_HSE06": {"electron": {"density_of_states": 1.6, "harmonic_mean": 1.3}, "hole": {"density_of_states": 3.1, "harmonic_mean": 2.7}}}, "notes_on_the_results": {"notes_with_values_in_HSE06_unless_they_name_another_method": ["In r²SCAN the level lies outside the gap, so one of the two charges would give up its carrier to a band.", "With no defect, this host traps two holes in HSE06 as an O–O bond, and this level is little deeper than that, if at all. "]}, "run_times": ["HSE06 relaxation and search for lower electronic states in our DFT code, 3 runs (144 atoms): 30 to 33 s each on one H100.", "HSE06 in our DFT code: both charges' relaxations, the points of both curves, and the searches for lower electronic states (144 atoms): 266 s on one H100.", "HSE06 relaxation of the perfect supercell, and band edges in the primitive cell, in our DFT code (144 atoms): 19 s on one H200.", "HSE06 electron–phonon couplings with the band edges in our DFT code (144 atoms): 129 s on one H100.", "DD-r²SCAN in our DFT code: both charges' relaxations, the points of both curves, and the searches for lower electronic states (144 atoms): 300 s on one H100.", "DD-r²SCAN relaxation of the perfect supercell, and band edges in the primitive cell, in our DFT code (144 atoms): 17 s on one H200.", "HISS in our DFT code: both charges' relaxations, the points of both curves, and the searches for lower electronic states (144 atoms): 311 s on one H100.", "HISS relaxation of the perfect supercell, and band edges in the primitive cell, in our DFT code (144 atoms): 49 s on one H200.", "r²SCAN in our DFT code: both charges' relaxations, the points of both curves, and the searches for lower electronic states (144 atoms): 1,622 s on 32 vCPUs (AMD EPYC 9755).", "r²SCAN relaxation of the perfect supercell, and band edges in the primitive cell, in our DFT code (144 atoms): 20 s on 32 vCPUs (AMD EPYC)."]}